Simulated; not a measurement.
{"formula": "YSnF7", "space_group": "P2_1/c", "property": "point defect", "of": {"defect": "interstitial H"}, "method": {"name": "HSE06 supercell at one k-point, with the atoms held where r²SCAN left them after a search in PBEsol, and corrected for its size", "program": "VASP 6.6.1, with our DFT code for the band gap and the permittivities, and pydefect 0.10.1 for the correction", "known_error": "Hydrogen's levels were 0.09 eV from measured ones on average in eight semiconductors, though in wide gaps it came out deep where a shallow state is also seen."}, "notes": ["Charges from +1 to −1 were calculated, in a supercell of 72 atoms whose images lie 10.5 Å apart. There, at one mean-value k-point, away from Γ, VASP relaxed eleven defect structures with PBEsol, and then, with r²SCAN, the best at each charge that the defect held. A relaxation stops, often at its first step in the second functional, once it is predicted to gain under 4 meV more in the first or 8 meV in the second, and that gain is counted. One that runs out of steps may have up to 50 meV left. The size correction (after Kumagai and Oba) uses a static permittivity of 5.8 to 6.6 by axis.", "VASP then ran HSE06 on three of the defect's structures and on the perfect cell, with the atoms held. Those are the states that were stable in r²SCAN or might become so, and the hybrid hasn't tested any other charge. The valence-band top is the perfect cell's highest level, moved by r²SCAN's step from its k-point to the true top, and the gap of 7.7 eV is HSE06's by our DFT code. These values leave out spin–orbit coupling, which hardly changes the ground state's gap.", "Only its likeliest places were calculated, so a lower one may have been missed. Only the nearest neighbours are listed, so longer bonds may be left out.", "The remaining notes are on the crystal's structure and ground state.", "The gap of a halide in r²SCAN is typically 25 to 35% too narrow, by our tests."], "caution": "Some of these results are doubtful; see the notes after them.", "values": {"host_band_gap_eV": 7.67, "stable_charges": [1, -1], "transition_levels": [{"charges": "+1/-1", "above_valence_band_eV": 5.81, "below_conduction_band_eV": 1.86}]}, "structure": {"cell": {"a": 8.868, "b": 5.563, "c": 11.966, "beta": 117.62}, "sites": [["Y", "4e", 0.1866, 0.2416, 0.2654], ["Sn", "4e", 0.2719, 0.7433, 0.0431], ["F", "4e", 0.0226, 0.7415, 0.9462], ["F", "4e", 0.0327, 0.5864, 0.7332], ["F", "4e", 0.2558, 0.5448, 0.1741], ["F", "4e", 0.2723, 0.0252, 0.1426], ["F", "4e", 0.2782, 0.055, 0.4553], ["F", "4e", 0.2908, 0.5492, 0.4171], ["F", "4e", 0.479, 0.2268, 0.3605]], "relaxed_in": "r²SCAN", "starting_structure": "a calculated one from the Materials Project"}, "ground_state": {"method": "r²SCAN", "program": "our DFT code", "energy_above_hull_meV_per_atom": 0, "magnetic_order": "none"}, "notes_on_the_results": {"notes": ["As the Fermi level rises through the gap, the defect's charge goes from +1 to −1. (+1/−1) lies 5.81 eV above the valence-band top and 1.86 eV below the conduction-band bottom. It takes more than one electron at once (negative U), and there the charge 0 lies 0.29 eV higher.", "Counting from the valence-band top, the study from r²SCAN's energies, in the same gap, has (+1/−1) at 5.68 eV.", "At a charge of +1, it has 2 F at 1.16 Å. At a charge of −1, it has 1 Sn at 1.71 Å, and one F atom has moved 0.9 Å away from it.", "HSE06 often makes so wide a gap too narrow, by a few tenths of an eV or, in the widest, by over 2 eV, so levels may lie further from one edge or both than is given, and one just inside the true gap may be missed."]}, "run_times": {"this_property": ["Our DFT code, r²SCAN single point (36 atoms, 24 k-points): 19 s on 4 vCPUs (Intel Xeon).", "Our DFT code, HSE06 single point (36 atoms, 12 k-points): 1.7 min on 16 vCPUs (Intel Xeon).", "Our DFT code, r²SCAN single point with band energies (36 atoms, 48 k-points, bands at 4 k-points): 18 s on 16 vCPUs (Intel Xeon).", "Our DFT code, r²SCAN DFPT Γ-point phonons, permittivity and Born charges with their ground state (36 atoms, 24 k-points, further k-points of its own for the field's response): 2.0 min on 16 vCPUs (AMD EPYC).", "pydefect, finite-size charge corrections, 13 runs: 2 to 3 s each on 4 vCPUs (AMD EPYC), summing to 30 s.", "Its runs, timed or not, include those on the perfect crystal, and the semilocal search for the defect's structures."]}}